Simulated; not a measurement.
{"formula": "C24H40O6", "space_group": "P-1", "property": "band gap", "method": {"name": "HSE06, without phonons or spin–orbit coupling, but for the values that name the coupling", "program": "dft", "known_error": "In our tests on crystals of molecules or rare-gas atoms, HSE06's gap was 2 to 4.6 eV narrower than our G₀W₀'s and 3.8 narrower than one measured band gap, though 0.3 above one edge of absorption."}, "notes": ["Coordinates of k are in the reciprocal axes of the conventional cell."], "values": {"band_gap_eV": 5.79, "gap_type": "indirect", "valence_top_at": "zone-boundary point k = (−0.5, 0.5, 0.5)", "conduction_bottom_at": "Γ", "least_direct_gap_eV": 5.89, "least_direct_gap_at": "Γ", "band_gap_with_spin_orbit_eV": 5.79}, "structure": {"cell": {"a": 6.842, "b": 8.743, "c": 10.224, "alpha": 97.28, "beta": 98.84, "gamma": 104.47}, "sites": [["C", "2i", -0.0236, 0.2371, 0.1461], ["C", "2i", 0.0476, 0.4915, 0.7473], ["C", "2i", 0.064, 0.33, 0.4005], ["C", "2i", 0.0697, 0.3812, 0.2638], ["C", "2i", 0.1245, 0.2493, 0.0464], ["C", "2i", 0.2709, 0.4194, 0.0874], ["C", "2i", 0.2958, 0.9476, 0.3626], ["C", "2i", 0.2964, 0.4453, 0.2418], ["C", "2i", 0.3912, 0.6187, 0.3107], ["C", "2i", 0.4474, 0.8943, 0.287], ["C", "2i", 0.4652, 0.4424, 0.0344], ["C", "2i", 0.4804, 0.9766, 0.1681], ["H", "2i", 0.0184, 0.612, 0.3331], ["H", "2i", -0.0447, 0.1237, 0.1835], ["H", "2i", 0.0486, 0.4486, 0.8428], ["H", "2i", 0.0458, 0.2273, 0.9415], ["H", "2i", 0.0962, 0.7083, 0.5873], ["H", "2i", 0.1757, 0.7582, 0.9017], ["H", "2i", 0.1461, 0.429, 0.4822], ["H", "2i", 0.1315, 0.2306, 0.4107], ["H", "2i", 0.1492, 0.9299, 0.2945], ["H", "2i", 0.2072, 0.5423, 0.7389], ["H", "2i", 0.214, 0.1626, 0.0565], ["H", "2i", 0.1914, 0.5054, 0.0533], ["H", "2i", 0.269, 0.8807, 0.4442], ["H", "2i", 0.3565, 0.075, 0.4047], ["H", "2i", 0.3351, 0.9501, 0.0967], ["H", "2i", 0.4084, 0.064, 0.8831], ["H", "2i", 0.4072, 0.0913, 0.6449], ["H", "2i", 0.4518, 0.3754, 0.389], ["H", "2i", 0.4474, 0.6436, 0.9468], ["H", "2i", 0.465, 0.8938, 0.7988], ["O", "2i", 0.3664, 0.7232, 0.2307], ["O", "2i", 0.4226, 0.3515, 0.2913], ["O", "2i", 0.4782, 0.6564, 0.428]], "relaxed_in": "r²SCAN+rVV10", "starting_structure": "a measured one from the Crystallography Open Database"}, "ground_state": {"method": "r²SCAN+rVV10", "program": "dft", "energy_above_hull_meV_per_atom": 116, "band_gap_eV": 4.77, "magnetic_order": "none"}, "notes_on_the_results": {"notes": ["Spin–orbit coupling doesn't change the gap in r²SCAN on this structure, and so is taken not to change HSE06's.", "The remaining notes are on the crystal's structure and ground state.", "Its volume ends 6% smaller than in the measured structure from which it began. The calculation leaves out thermal and zero-point expansion."]}, "run_times": {"this_property": ["HSE06 single point with band energies (70 atoms, 12 k-points, bands at 8 k-points): 24 s on 16 vCPUs (AMD EPYC).", "r²SCAN single point, 2 runs (70 atoms): 12 s (72 k-points) and 21 s (24 k-points) on 16 vCPUs.", "r²SCAN single point with band energies, 2 runs (70 atoms, 24 k-points): 15 s (bands at 53 k-points) and 38 s (bands at 76 k-points) on 16 vCPUs.", "r²SCAN+SOC single point with band energies (70 atoms, 24 k-points, with a search for the band edges over many further k-points): 17 s on 16 vCPUs (AMD EPYC).", "Together these used 34 vCPU-minutes.", "Of these, the runs added for a study of the band edges with spin–orbit coupling (methods run: r²SCAN, r²SCAN+SOC) used 27 vCPU-minutes.", "A calculation may also rest on runs that weren't added for it."]}}